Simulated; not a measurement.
{"formula": "V3SBr6Cl", "space_group": "Cm", "property": "relaxed structure and formation energy", "method": {"name": "r²SCAN+U+rVV10 (U = 1 eV on V)", "program": "dft", "known_error": "On oxides and halides with a U in our tests, it missed measured formation enthalpies by 0.03 eV per atom and volumes by 2% on average. Its competing phases and elements may have used any of our builds. Put on one zero, their energies agreed within 0.13 meV per atom in nine of ten, but about one magnetic run in fifty ended in another state."}, "notes": ["The hull is built from a list of measured and predicted phases of these elements, in the same method. Most of those were relaxed by a learned potential and then loosely by DFT, which in a few left the potential's cell as it was.", "The energies of the metals with a U, and of O₂, F₂ and Cl₂, each have a shift that is fitted to measured formation enthalpies.", "A label such as V1 counts that element's sites, in the structure's order.", "Our list of phases has no other structure of this formula, so none was compared.", "In our tests on five chlorides and bromides, the gap in r²SCAN with a U was up to 1.5 eV too narrow.", "r²SCAN+U+rVV10 can choose the wrong magnetic order, or give one to a crystal that really has none.", "With a U, an order of the d orbitals can distort a crystal far more than it really does."], "caution": "Some of these results are doubtful; see the notes after them.", "values": {"formation_energy_eV_per_atom": -1.065, "energy_above_hull_meV_per_atom": 32, "band_gap_eV": 1.0, "gap_is_direct": true, "least_direct_gap_eV": 1.0, "density_g_per_cm3": 4.24, "volume_Å3_per_atom": 24.91, "magnetic_order": "ferromagnetic", "kind_of_order_is_decided_in_this_method": false, "net_moment_μB_per_formula_unit": 6.0, "dimensions_of_bonding": 2, "is_polar": true, "nearest_neighbours_Å": {"V–S": 2.34, "V–Br": 2.52, "V–Cl": 2.54}, "neighbours": {"V1 and V2": "1 S at 2.34 to 2.43 Å, 4 Br at 2.52 to 2.58 Å and 1 Cl at 2.54 Å [VSBr₄Cl octahedron, angles 85 to 97°]", "S": "3 V (2 at 2.34 and 1 at 2.43 Å)", "Br1, Br2, Br3 and Br4": "2 V at 2.52 to 2.58 Å (85 to 95° apart)", "Cl": "3 V at 2.54 Å"}, "shortest_distances_of_other_pairs_Å": {"V–V": 3.42}, "lowest_mixture_of_other_formulas": [{"formula": "VBr2", "space_group": "P-3m1", "share_of_atoms": 0.409, "formation_energy_eV_per_atom": -1.209, "structure_is_from": "the Materials Project"}, {"formula": "VBr3", "space_group": "P-1", "share_of_atoms": 0.364, "formation_energy_eV_per_atom": -1.048, "structure_is_by_analogy": true}, {"formula": "VCl2", "space_group": "P-3m1", "share_of_atoms": 0.136, "formation_energy_eV_per_atom": -1.623, "structure_is_from": "the Materials Project"}, {"formula": "S", "share_of_atoms": 0.091}], "energy_above_that_mixture_meV_per_atom": 32}, "structure": {"cell": {"a": 12.725, "b": 7.177, "c": 6.002, "beta": 90.33}, "sites": [["V", "2a", 0, 0, 0], ["V", "4b", 0.2456, 0.2382, 0.9963], ["S", "2a", 0.1634, 0, 0.7924], ["Br", "2a", 0.328, 0, 0.2564], ["Br", "2a", 0.6659, 0, 0.763], ["Br", "4b", 0.0816, 0.2459, 0.2467], ["Br", "4b", 0.4136, 0.2519, 0.7642], ["Cl", "2a", 0.8296, 0, 0.2197]], "relaxed_in": "r²SCAN+U+rVV10 (U = 1 eV on V)", "before_relaxation": {"source": "a calculated one, made by putting other elements into a structure from the Materials Project or the Crystallography Open Database and relaxing it with the learned potential PET-OMat", "space_group": "P3m1", "cell": {"a": 7.169, "c": 6.622}, "sites": [["V", "3d", 0.1518, 0.8482, 0], ["S", "1a", 0, 0, 0.2087], ["Br", "3d", 0.4985, 0.5015, 0.2101], ["Br", "3d", 0.8361, 0.1639, 0.7608], ["Cl", "1b", "1/3", "2/3", 0.8131]]}}, "notes_on_the_results": {"notes": ["DFT reaches this structure both by itself and after a learned potential has taken the relaxation's first steps. No distortion of lower symmetry was looked for, except any that an order of spins or orbitals brings, so the crystal may be unstable against one.", "Opposed spins lay about as low or lower in the rougher runs, and that order may not have been relaxed in the structure by which parallel spins then gained, so the kind of order isn't decided.", "The crystal's relaxation began in space group P3m1 with 11 atoms in the primitive cell, and didn't keep that symmetry.", "Through its 1 S, 4 Br and 1 Cl, each V shares edges with 4 V.", "The strongest bonds, judged by their lengths, form layers, and the shortest contact between those is Br–Br at 3.70 Å.", "The formation energy is relative to V's fitted energy, orthorhombic S₈, solid Br₂ and Cl₂'s fitted energy.", "Occupations of the d shells' natural orbitals, out of 1 for each spin, with U = 1 eV on V: V2, majority 0.99, 0.97, 0.36, 0.30, 0.17 and minority 0.25, 0.22, 0.08, 0.07, 0.06; V1, majority 0.99, 0.98, 0.38, 0.29, 0.18 and minority 0.24, 0.23, 0.10, 0.05 × 2.", "The electrons with a U may settle in several states, and this is the lowest that a search found in this cell. The orbitals with a U have less symmetry than the starting structure, and the atoms were free to follow.", "The band gap is direct, at Γ. Both edges of the gap belong to the majority spin."]}, "run_times": {"relaxation_and_ground_state": ["The learned potential PET-OMat, first guess at the structure, which DFT may not use (11 atoms): 6 s on 4 vCPUs (AMD EPYC).", "r²SCAN+U+rVV10 single point, 25 runs: from 10 s (11 atoms, 24 k-points, light settings) to 75 s (22 atoms, 12 k-points, spin-polarised, light settings) on 4 vCPUs, summing to 11 min.", "r²SCAN+U+rVV10 single point, 21 runs (spin-polarised): from 6 s (22 atoms, 15 k-points, light settings) to 2.1 min (22 atoms, 36 k-points, light settings) on 16 vCPUs, summing to 11 min.", "r²SCAN+U+rVV10 search for the lowest filling of the orbitals, 4 runs (spin-polarised, light settings): from 82 s (11 atoms, 9 k-points) to 8.6 min (22 atoms, 6 k-points) on 4 vCPUs, summing to 13 min.", "r²SCAN+U+rVV10 relaxation, 20 runs (spin-polarised): from 21 s (11 atoms, 80 k-points, 3 steps) to 2.3 min (22 atoms, 108 k-points, 2 steps) on 16 vCPUs, summing to 21 min.", "r²SCAN+U+rVV10 single point with band energies, 2 runs (11 atoms, 144 k-points, spin-polarised): 16 s (bands at 40 k-points) and 37 s (bands at 79 k-points) on 16 vCPUs.", "Together these used 11 vCPU-hours."]}}